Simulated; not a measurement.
{"formula": "Ba3Fe2RuO9", "space_group": "P-3m1", "property": "orbital make-up of the electronic states", "method": {"name": "r²SCAN+U (U = 2.5 eV on Fe), with Löwdin's projections of the states", "program": "our DFT code", "known_error": "In our tests on eleven compounds of Cr to Ni, VASP's U, which acts on other orbitals than our DFT code's, gave the d states 1 to 9 points more of the valence edge, in one made the lowest empty state another band's, and moved the d states' centre up by up to 0.4 eV and the anion's p down by up to 0.6 in the five where those were compared, while another choice of orbitals often changes a share by 10 to 60% of itself."}, "notes": ["Our DFT code projects the states on free atoms' orbitals, made orthogonal by Löwdin's method, and our own script averages over energy, so counts and shares are approximate.", "A shell's centre is the mean energy of the middle 80% of its filled states, over all its element's atoms, and its marks are the means around their 10% and 90% points. Its count includes its share of the bonds, so a formally empty shell has one too.", "What a shell has below the lowest energy that is counted, as in the 2s bands of N, O and F, is left out, so its count can be short.", "Energies are from the Fermi level, and states are counted down to −12 eV, or −17 for Ba 5p. A shell may have gaps between its marks, so its centre is a mean and needn't be a level. Weight in a distant band can pull a mark far out, and the centre too.", "The U lowers the filled states of the shell that it acts on and raises the empty ones, so these figures depend on its size.", "Densities of states are of both spins, and are converged to about 5%, except beside narrow peaks and in dips. Those at the Fermi level are averaged over about 0.1 eV, so beside a steep edge they take in its tail.", "The rest of the states lies in shells that aren't named, such as most elements' outer s, or in no orbital, as between the atoms. Most metals' empty p shells aren't projected on, so their neighbours' counts and shares take in part of that weight.", "The empty d shell of Ba is projected on for the shares, and not for the counts.", "The d shell of Ba is wide enough to take in part of the neighbours' states, so its weight at the Fermi level can be too high.", "These states are calculated without spin–orbit coupling, which would split Ba 5p.", "The remaining notes are on the crystal's structure and ground state.", "r²SCAN+U can choose the wrong magnetic order, or give one to a crystal that really has none."], "caution": "The crystal's structure or ground state is in some doubt; see the notes after the results.", "values": {"filled_shells": {"Ba 5p": {"electrons_per_atom": 5.9, "centre_eV": -10.64, "lower_mark_eV": -11.0, "upper_mark_eV": -9.0}, "Fe 3d": {"electrons_per_atom": 5.7, "centre_eV": -5.6, "lower_mark_eV": -6.9, "upper_mark_eV": -1.7}, "Ru 4d": {"electrons_per_atom": 5.5, "centre_eV": -4.68, "lower_mark_eV": -6.4, "upper_mark_eV": -0.6}, "O 2p": {"electrons_per_atom": 5.1, "centre_eV": -2.5, "lower_mark_eV": -5.7, "upper_mark_eV": -0.9}}, "states_at_the_fermi_level_per_eV_per_atom": 0.44, "mean_states_per_eV_per_atom_in_ranges_from_the_fermi_level": {"−1.5 to 0 eV": 0.73, "−0.3 to 0 eV": 0.37, "0 to 0.3 eV": 0.22, "0 to 1.5 eV": 0.18}, "shares_at_the_fermi_level_percent": {"O 2p": 57, "Ru 4d": 36, "Ba 5d": 3, "Fe 3d": 1, "the rest": 3}, "states_at_the_fermi_level_per_eV_per_atom_of_its_element": {"Ba 5d": 0.075, "Fe 3d": 0.034, "Ru 4d": 2.34, "O 2p": 0.42}}, "structure": {"cell": {"a": 5.685, "c": 6.991}, "sites": [["Ba", "1a", 0, 0, 0], ["Ba", "2d", "1/3", "2/3", 0.3329], ["Fe", "2d", "1/3", "2/3", 0.8529], ["Ru", "1b", 0, 0, 0.5], ["O", "3e", 0.5, 0, 0], ["O", "6i", 0.1609, 0.8391, 0.6587]], "relaxed_in": "r²SCAN+U (U = 2.5 eV on Fe)", "starting_structure": "a calculated one from the Alexandria database"}, "ground_state": {"method": "r²SCAN+U", "program": "our DFT code", "energy_above_hull_meV_per_atom": 7, "magnetic_order": "ferrimagnetic"}, "notes_on_the_results": {"notes": ["Within 1.5 eV of the Fermi level the density of states, per eV and atom and averaged over about 0.1 eV, is highest (1.17) at −0.85 eV. It stays above half of that from −2.68 to −0.63 eV, which reaches beyond those 1.5 eV. Unaveraged, it is under 0.002, as in a gap or a very light band, from about +0.17 to +0.72 eV.", "The remaining notes are on the crystal's structure and ground state.", "The crystal lies 7 meV per atom above another structure of this formula, one built by analogy with a form of Ba₃Fe₂WO₉, in space group P6_3mc.", "In its magnetic order, a distortion shifts atoms by up to 0.01 Å, which is averaged out in the structure that is given.", "The electrons with a U may settle in several states, and this is the lowest that a search found in this cell.", "The ground state's Fermi level lies about 0.2 eV below a gap of about 0.6 eV, with 1 hole between them for every 15 atoms.", "The crystal comes out as a metal with its U, which suits insulators: a U favours moments, and an order of charges or orbitals that would open a gap can be missed.", "The ground state leaves out spin–orbit coupling, which is strong on Ru, and can change or remove the moments, and with them the order and any gap."]}, "run_times": {"this_property": ["Our DFT code, r²SCAN+U single point with density of states, 2 runs (15 atoms, 245 k-points, 1,690-point k-mesh for the density of states, spin-polarised): 67 to 87 s each on 16 vCPUs (AMD EPYC).", "Of these, the runs added for the analysis of the shells (methods run: r²SCAN+U) used 18 vCPU-minutes.", "Of these, the runs added for the analysis of the Fermi level (methods run: r²SCAN+U) used 23 vCPU-minutes.", "A calculation may also rest on runs that weren't added for it."]}}